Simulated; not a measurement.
{"formula": "K8OI3Cl3", "space_group": "R-3m", "property": "relaxed structure and formation energy", "method": {"name": "r²SCAN+rVV10", "program": "dft"}, "notes": ["A learned potential took the relaxation's first steps, and DFT finished it. No distortion of lower symmetry was looked for, except any that an order of spins or orbitals brings, so the crystal may be unstable against one.", "The values with spin–orbit coupling rest on a further run, with no atom moved. All the others leave it out.", "The hull is built from a list of measured and predicted phases of these elements, in the same method. Most of those were relaxed by a learned potential and then loosely by DFT, which in a few left the potential's cell as it was.", "A label such as K1 counts that element's sites, in the structure's order.", "The formation energy is relative to bcc K, O₂ molecules, solid I₂ and Cl₂ molecules.", "Our list of phases has no other structure of this formula, so none was compared.", "The gap in r²SCAN+rVV10 is typically 20 to 30% too narrow, by our tests."], "values": {"formation_energy_eV_per_atom": -1.806, "energy_above_hull_meV_per_atom": 47, "cohesive_energy_eV_per_atom": 3.04, "band_gap_eV": 2.28, "gap_is_direct": true, "least_direct_gap_eV": 2.28, "density_g_per_cm3": 2.43, "volume_Å3_per_atom": 37.16, "magnetic_order": "none", "formation_energy_with_spin_orbit_eV_per_atom": -1.801, "band_gap_with_spin_orbit_eV": 2.28, "least_direct_gap_with_spin_orbit_eV": 2.28, "dimensions_of_bonding": 3, "is_polar": false, "nearest_neighbours_Å": {"K–O": 2.63, "K–Cl": 3.12, "K–I": 3.43}, "neighbours": {"K1": "3 Cl at 3.12 Å and 3 I at 3.43 Å [KCl₃I₃ octahedron, angles 82 to 93°]", "K2": "1 O at 2.63 Å, 2 Cl at 3.19 Å and 2 I at 3.47 Å [KOCl₂I₂ square pyramid]", "O": "6 K at 2.63 Å", "I": "6 K (2 at 3.43 and 4 at 3.47 Å)", "Cl": "6 K (2 at 3.12 and 4 at 3.19 Å)"}, "shortest_distances_of_other_pairs_Å": {"K–K": 3.65}, "lowest_mixture_of_other_formulas": [{"formula": "K4OI2", "space_group": "I4/mmm", "share_of_atoms": 0.467, "formation_energy_eV_per_atom": -1.526, "structure_is_from": "the Materials Project"}, {"formula": "KCl", "space_group": "Fm-3m", "share_of_atoms": 0.4, "formation_energy_eV_per_atom": -2.288, "structure_is_from": "the Materials Project"}, {"formula": "KI", "space_group": "Fm-3m", "share_of_atoms": 0.133, "formation_energy_eV_per_atom": -1.693, "structure_is_from": "the Materials Project"}], "energy_above_that_mixture_meV_per_atom": 47}, "structure": {"cell": {"a": 9.034, "c": 23.659}, "sites": [["K", "6c", 0, 0, 0.2609], ["K", "18h", 0.14, 0.86, 0.0616], ["O", "3a", 0, 0, 0], ["I", "9d", 0.5, 0, 0.5], ["Cl", "9e", 0.5, 0, 0]], "relaxed_in": "r²SCAN+rVV10", "before_relaxation": {"source": "a calculated one from the Alexandria database", "space_group": "R-3m", "cell": {"a": 9.248, "c": 24.161}, "sites": [["K", "6c", 0, 0, 0.2608], ["K", "18h", 0.1388, 0.8612, 0.0617], ["O", "3a", 0, 0, 0], ["I", "9d", 0.5, 0, 0.5], ["Cl", "9e", 0.5, 0, 0]]}}, "notes_on_the_results": {"notes": ["No moments survive from a start with parallel spins.", "The band gap is direct, at Γ."], "on_the_method": {"known_error": "On compounds with a large volume per atom in our tests, it missed measured formation enthalpies by 0.06 eV per atom and volumes by 1.7% on average. Its competing phases and elements may have used any of our builds. Put on one zero, their energies agreed within 0.13 meV per atom in nine of ten, but about one magnetic run in fifty ended in another state."}}, "run_times": {"relaxation_and_ground_state": ["The learned potential PET-MAD, first guess at the structure, which DFT may not use (15 atoms): 10 s on 4 vCPUs (Intel Xeon).", "r²SCAN+rVV10 single point, 2 runs (15 atoms, 16 k-points): 12 s and 27 s (spin-polarised) on 4 vCPUs (Intel Xeon).", "r²SCAN+rVV10 relaxation (15 atoms, 16 k-points, 5 steps): 21 s on 4 vCPUs (Intel Xeon).", "r²SCAN+rVV10 relaxation (15 atoms, 4×4×4 k-mesh, 2 steps): 5 s on 16 vCPUs (AMD EPYC).", "r²SCAN+rVV10 single point with band energies (15 atoms, 16 k-points, bands at 28 k-points): 5 s on 16 vCPUs (AMD EPYC).", "r²SCAN+rVV10 single point with band energies (15 atoms, 16 k-points, bands at 3 k-points): 17 s on 4 vCPUs (Intel Xeon).", "r²SCAN+rVV10+SOC single point with band energies (15 atoms, 16 k-points, bands at 9 k-points): 17 s on 16 vCPUs (Intel Xeon).", "Together these used 13 vCPU-minutes."]}}